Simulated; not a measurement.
{"formula": "MnFeSi", "space_group": "P3m1", "property": "magnetocrystalline anisotropy and orbital moments", "method": {"name": "r²SCAN with spin–orbit coupling, in the projected form, by second variation, summed by tetrahedra", "program": "dft", "known_error": "On 20 ferromagnetic metals in our tests, given their measured structures and orders, it had the measured easy direction for 16 and the anisotropy constant within a factor of two for 10, but another order can reverse its sign. r²SCAN has no unique form for spins that can tilt. On 60 random magnets with small cells, in the DFT code but with smearing, older PAW data and coarser k-meshes, the spin–orbit part in its multicollinear form, which we trust less, differed from the projected form's by a median of 21%, and had the other sign for 6. In the projected form, second variation came within 10% of self-consistent runs for 56 of the 58 of those that had both."}, "notes": ["The anisotropy is for 0 K, and includes the dipolar energy. We haven't tested the orbital moments against measurements.", "The remaining notes are on the crystal's structure and ground state.", "r²SCAN puts the magnetic metals Cr, Fe and Co too low in energy beside many of their compounds, so one that has been made can seem unstable, most of all where that element is among its competing phases.", "r²SCAN can give a metal moments that are too large, or that the real one lacks, and can choose the wrong order."], "caution": "The crystal's structure or ground state is in some doubt; see the notes after the results.", "values": {"anisotropy_constant_MJ_per_m3": -0.18, "anisotropy_energy_meV_per_magnetic_atom": -0.024, "easy_plane_at_right_angles_to": "c", "direction_is_clear_of_the_k_point_error": true, "field_that_turns_it_out_of_the_plane_T": 1.2, "spin_magnetisation_T": 0.36, "orbital_moments_μB": {"spins along c": {"Mn1": 0.009, "Mn2": 0.009, "Fe1": -0.012, "Fe2": 0.007}, "spins along a": {"Mn1": 0.012, "Mn2": 0.016, "Fe1": -0.005, "Fe2": 0.005}}}, "structure": {"cell": {"a": 3.913, "c": 4.825}, "sites": [["Mn", "1a", 0, 0, 0], ["Mn", "1b", "1/3", "2/3", 0.166], ["Fe", "1a", 0, 0, 0.4995], ["Fe", "1c", "2/3", "1/3", 0.823], ["Si", "1b", "1/3", "2/3", 0.6713], ["Si", "1c", "2/3", "1/3", 0.3283]], "relaxed_in": "r²SCAN", "starting_structure": "a calculated one from the Alexandria database"}, "ground_state": {"method": "r²SCAN", "program": "dft", "energy_above_hull_meV_per_atom": 133, "magnetic_order": "ferrimagnetic", "kind_of_order_is_decided_in_this_method": false}, "notes_on_the_results": {"notes": ["In the calculated order, spins are opposed in all of the Mn1–Mn2 pairs at 2.40 Å and in none of the Fe2–Mn1 pairs at 2.42 Å. An element's sites are numbered as they come in the structure. The real crystal's pattern can be another.", "Spin–orbit coupling is added to the collinear state by second variation. In r²SCAN the spin moments within atomic spheres are Mn1 2.67, Mn2 −1.30, Fe2 0.68 μB. The magnetic atoms are taken to be those of Mn1, Mn2 and Fe2.", "The spins lie in the plane at right angles to c. Along c they cost 0.0236 meV per magnetic atom more, so K = −0.177 MJ/m³, to within about 0.022 from the k-points and how they are summed.", "In meV per magnetic atom, the energy along a less that along c is made of −0.0229 from spin–orbit coupling in second variation with smearing, −0.0005 from removing the smearing and −0.0002 from the dipolar fields between the atoms (without a sample's shape). Half the change in each element's spin–orbit energy is Mn −0.0005, Fe −0.0217, Si −0.0003. That splits what two elements cause together equally between them, and would add up to the first part if second order were exact.", "Orbital moments are means over a site's atoms, projected on orthogonalised (Löwdin) atomic orbitals, in second variation, and positive where parallel to the atom's spin.", "As a magnet it has no easy axis, and so no magnetic hardness.", "The dipolar part is summed over the spin density of the run without spin–orbit coupling. It leaves out each atom's field on itself, taking an atom to be all the points that lie nearest to it. With touching spheres as the atoms, it would be −0.0003 meV per magnetic atom, in place of −0.0002.", "In its projected form, r²SCAN sees the spin density only along the direction that is being tested, so a tilt of the spins away from that direction has no exchange field.", "The finest k-mesh has 6,400 points. The directions' energies are summed on it by tetrahedra, which have no smearing but converge more slowly with the k-mesh. The density, the spin and orbital moments and the elements' shares have a Gaussian smearing of 0.1 eV. The PAW data and the cutoff, of 561 eV, are the defaults of the DFT code.", "The remaining notes are on the crystal's structure and ground state.", "The crystal lies 133 meV per atom above another structure of this formula, one built by analogy with a form of MnNiSi, in space group Pnma.", "The magnetic order is undecided, since the lowest states are too close to rank with confidence."]}, "run_times": {"this_property": ["r²SCAN single point (6 atoms, 800 k-points, spin-polarised): 21 s on 4 vCPUs (Intel Xeon).", "NumPy and SciPy, dipolar sum over the spin density: 2 s on 4 vCPUs (Intel Xeon).", "r²SCAN single point with force-theorem magnetic anisotropy, continued from the converged state (6 atoms, 800 k-points, 6,400-point k-mesh for the non-self-consistent bands, spin-polarised): 3.1 min on 4 vCPUs (Intel Xeon).", "Together these used 14 vCPU-minutes."]}}